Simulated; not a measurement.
{"material": "amorphous SiO₂/largely crystalline HfO₂ with an oxide layer of 75% Nb and 25% Sc", "family": "dipole layers between amorphous silica and largely crystalline hafnia", "design": {"dopant": "Sc", "codopant": "Nb", "share": 75}, "added_cations_1e14_per_cm2": {"Nb": 5.44, "Sc": 1.81}, "method": "Learned potentials made this structure. NEP89 quenched the two films, and PET-MAD relaxed them, and then, with every mass set to 25 u, melted the middle of the stack at 5000 K, held it at 3200 K for 4.5 ps, cooled it to 1400 K in 9 ps and then to 100 K, and relaxed it. r²SCAN at 500 eV (PAW, Γ point, dipole correction) then relaxed it for up to 12 steps, towards 0.12 eV/Å. Atoms tagged 0 stayed where the potentials put them, and those tagged 2 moved as one body. The undoped stacks' and crystalline oxides' values were calculated beforehand in the DFT code, with the same PAW files. A threshold shift is the vacuum step of a blank, which is the same stack with a layer of HfO₂, less this stack's.", "check_against_measurements": "This method missed its check: for six elements, differences between mean shifts were 0.32 V off, where 0.25 was allowed and predicting no change gives 0.44. That supports a large change's direction, and not its size. The other quantities are unchecked. No measured shift was compared for Nb. Measured with Sc alone, in other stacks: −0.05 V for a whole film of its oxide, with fixed charge taken out (Adachi et al., ECS Transactions 11(4), 157, 2007).", "limits": "There is no silicon channel, gate metal or fixed charge, and the layer was put at the interface by hand. The potentials have no explicit long-range electrostatics. PET-MAD's energies favour large dipoles more than r²SCAN's do, so it probably exaggerates differences between layers. The slab's free faces can set its gap. The melt's height is fixed by an assumed volume for each oxide, which the added thickness mostly repeats.", "note": "This is one small glass. Its step scatters from glass to glass by 0.6 to 1.2 V, depending on the layer, so only the mean of many is a prediction. A state's shares are as the DFT code divides it among the atoms, and another division would give other shares.", "zero_of_the_shifts": "The blank only adds HfO₂ to HfO₂, which should shift nothing, yet its vacuum step lies 0.26 ± 0.05 V from that of the stack with no layer, for an unknown cause. So the zero of these shifts is unsure by about that much, and those from the blank were mostly more negative than the measured ones. This layer's mean shift is negative from the blank and positive from the stack with no layer, so the calculation doesn't show which way it moves a threshold.", "threshold_shift_of_all_cells_V": {"mean": -0.205, "standard_error": 0.066, "cells": 126, "mean_from_the_stack_with_no_layer": 0.056}, "r2SCAN": {"vacuum_step_hafnia_less_silica_eV": -2.541, "slab_gap_eV": 3.02, "highest_filled_state_shares": {"O": 0.95, "Si": 0.02, "Hf": 0.0, "Nb": 0.01, "Sc": 0.02}, "lowest_empty_state_shares": {"O": 0.33, "Si": 0.0, "Hf": 0.06, "Nb": 0.6, "Sc": 0.01}, "threshold_shift_V": 0.597, "largest_force_left_eV_per_angstrom": 0.11, "dopants": {"Nb": {"effective_coordination_number": 5.23, "oxygen_bond_angstrom": 1.939, "share_of_its_oxygens_on_Si": 0.23, "share_of_its_oxygens_on_Hf": 0.74}, "Sc": {"effective_coordination_number": 4.14, "oxygen_bond_angstrom": 2.011, "share_of_its_oxygens_on_Si": 0.6, "share_of_its_oxygens_on_Hf": 0.5}}, "Si_O_Si_bridges": 41, "oxygens_on_one_Si": 14, "O_O_bonds": 0}, "structure_from_the_learned_potentials": {"cell_angstrom": [10.5, 10.5, 30.0], "elements": "O O O O O Si Si O Si Si Si Si O O O O O O Si O O O Si O Si Si O Si Si O O O O O O Si O O O O Si O O O O Si Si Si O O O Si Si Si O O O O O O O Si O O O Si O O Si Si O O Hf Hf O Hf Hf O Hf O O O O O Hf O O O O Hf O O Hf Hf Hf Hf Hf O Hf O O Hf Hf O O O O O O O O Hf O O Hf O Hf O O O O O Hf O O Hf O O O O O Hf O O O O Hf O Hf O O O Hf O O Nb O O Nb O O O O O Nb O O O Sc O O Nb O O Sc O O Nb Nb O", "tags": "11100010101011010011110001001100010111001110101101010011110111000111000021212112221112111112212111112221211122222222222121111112212221112112122211111111111111111111111111", "positions_angstrom": [[7.826, 0.444, 10.38], [1.403, 7.622, 10.148], [5.837, 5.575, 17.05], [3.056, 2.138, 5.519], [9.836, 2.84, 7.812], [6.588, 8.017, 8.769], [9.227, 5.962, 12.598], [6.633, 6.939, 7.565], [2.829, 8.214, 9.618], [5.746, 5.693, 7.077], [5.382, 3.869, 11.413], [9.728, 3.36, 6.258], [9.882, 9.336, 10.344], [6.133, 0.372, 14.859], [7.892, 8.933, 8.614], [4.439, 9.236, 13.436], [4.562, 0.267, 6.687], [6.863, 2.815, 7.752], [6.573, 6.555, 11.617], [2.509, 2.634, 11.493], [5.26, 3.085, 12.806], [6.576, 7.364, 10.223], [1.737, 2.535, 6.353], [1.404, 1.349, 7.429], [3.181, 6.99, 6.932], [0.714, 6.145, 10.273], [0.522, 5.616, 8.761], [4.098, 9.515, 7.553], [0.004, 9.746, 11.78], [6.61, 8.199, 14.574], [2.936, 9.624, 8.705], [5.341, 8.984, 8.442], [10.031, 4.957, 6.383], [1.326, 0.197, 11.644], [1.696, 6.51, 6.531], [1.177, 1.767, 11.333], [3.728, 8.426, 10.939], [2.748, 7.217, 13.12], [3.284, 7.019, 8.567], [5.412, 4.876, 8.438], [5.986, 9.513, 13.908], [0.524, 1.87, 9.877], [6.573, 4.962, 11.321], [1.871, 3.975, 7.122], [1.533, 5.074, 11.151], [6.883, 3.196, 6.157], [5.321, 4.003, 16.834], [2.625, 4.21, 11.933], [3.531, 8.483, 6.43], [6.341, 2.982, 16.111], [0.426, 2.668, 5.397], [4.006, 7.968, 12.483], [5.512, 3.273, 8.552], [0.095, 1.511, 8.385], [9.813, 6.156, 11.089], [10.264, 6.225, 13.804], [9.316, 0.037, 12.557], [2.438, 4.288, 13.558], [6.562, 4.777, 6.028], [6.727, 9.966, 12.52], [7.706, 1.978, 12.599], [8.738, 10.005, 9.42], [9.449, 0.382, 8.287], [4.343, 6.039, 6.352], [8.344, 2.953, 5.55], [7.856, 0.487, 11.998], [5.516, 2.883, 10.114], [5.278, 6.974, 12.453], [0.892, 5.282, 7.223], [4.426, 1.811, 6.31], [4.299, 2.592, 7.733], [5.72, 2.302, 5.462], [7.369, 1.855, 24.173], [0.258, 3.2, 20.468], [2.116, 0.712, 24.592], [0.291, 8.318, 20.49], [3.869, 1.862, 24.172], [5.721, 4.413, 20.868], [5.351, 0.355, 19.38], [2.114, 5.965, 24.6], [0.366, 3.115, 22.594], [9.116, 8.405, 24.542], [3.86, 5.738, 19.526], [10.369, 9.338, 18.78], [3.981, 3.272, 20.227], [5.621, 0.711, 24.596], [9.15, 4.385, 20.944], [2.622, 3.487, 18.588], [2.436, 10.312, 17.219], [7.404, 3.051, 20.401], [7.394, 9.99, 19.244], [0.364, 5.64, 22.785], [3.864, 7.115, 24.17], [7.354, 0.984, 16.668], [9.117, 9.773, 23.063], [2.117, 1.561, 18.058], [7.268, 8.346, 20.449], [9.091, 1.847, 20.776], [9.205, 5.844, 19.125], [5.722, 1.944, 20.584], [9.114, 5.963, 24.603], [0.366, 1.858, 24.173], [5.618, 9.776, 23.067], [5.55, 9.498, 21.012], [5.616, 5.967, 24.599], [3.506, 1.366, 19.556], [7.057, 7.145, 18.659], [1.967, 2.287, 16.193], [7.369, 0.39, 22.775], [5.616, 3.154, 24.547], [9.117, 3.15, 24.555], [2.116, 9.779, 23.064], [2.113, 8.406, 24.536], [0.366, 8.366, 22.583], [7.367, 7.112, 24.172], [0.366, 0.393, 22.777], [9.116, 4.522, 23.08], [7.376, 3.113, 22.594], [5.613, 8.408, 24.542], [9.324, 0.474, 17.349], [3.867, 8.367, 22.584], [0.523, 1.512, 19.277], [1.115, 7.587, 14.173], [7.836, 1.91, 18.653], [1.65, 5.314, 16.62], [3.815, 7.993, 20.421], [0.649, 6.468, 19.841], [7.371, 8.362, 22.586], [3.865, 5.64, 22.787], [0.158, 3.59, 14.888], [3.87, 0.393, 22.78], [5.616, 4.528, 23.077], [2.118, 3.153, 24.547], [5.67, 7.013, 20.634], [9.425, 7.091, 17.49], [7.533, 4.645, 19.065], [0.365, 7.114, 24.169], [0.073, 4.337, 18.774], [1.938, 5.423, 18.618], [9.115, 0.707, 24.593], [2.116, 9.081, 20.916], [7.368, 5.639, 22.786], [2.114, 4.526, 23.076], [3.868, 3.115, 22.59], [7.884, 6.854, 12.524], [2.091, 3.952, 15.419], [4.011, 4.734, 11.327], [4.917, 8.311, 16.661], [9.133, 0.531, 19.341], [8.715, 4.438, 13.023], [7.744, 9.28, 16.597], [3.976, 4.046, 15.948], [5.171, 3.713, 18.462], [2.324, 7.807, 15.799], [9.427, 2.875, 13.749], [2.502, 7.498, 18.58], [9.19, 9.685, 20.942], [0.131, 2.388, 12.411], [6.346, 2.251, 14.116], [8.925, 7.186, 20.576], [5.605, 0.76, 17.518], [5.844, 5.665, 19.173], [8.351, 1.977, 15.067], [2.089, 4.074, 20.934], [6.607, 7.528, 16.373], [0.43, 8.534, 12.661], [10.456, 8.884, 15.428], [3.188, 8.61, 17.175], [9.555, 8.932, 16.971], [4.255, 9.194, 18.972]]}, "structure_after_r2SCAN": {"cell_angstrom": [10.5, 10.5, 30.0], "elements": "O O O O O Si Si O Si Si Si Si O O O O O O Si O O O Si O Si Si O Si Si O O O O O O Si O O O O Si O O O O Si Si Si O O O Si Si Si O O O O O O O Si O O O Si O O Si Si O O Hf Hf O Hf Hf O Hf O O O O O Hf O O O O Hf O O Hf Hf Hf Hf Hf O Hf O O Hf Hf O O O O O O O O Hf O O Hf O Hf O O O O O Hf O O Hf O O O O O Hf O O O O Hf O Hf O O O Hf O O Nb O O Nb O O O O O Nb O O O Sc O O Nb O O Sc O O Nb Nb O", "tags": "11100010101011010011110001001100010111001110101101010011110111000111000021212112221112111112212111112221211122222222222121111112212221112112122211111111111111111111111111", "positions_angstrom": [[7.836, 0.459, 10.374], [1.395, 7.632, 10.142], [5.803, 5.617, 17.055], [3.056, 2.138, 5.519], [9.836, 2.84, 7.812], [6.588, 8.017, 8.769], [9.214, 5.984, 12.586], [6.633, 6.939, 7.565], [2.825, 8.215, 9.612], [5.746, 5.693, 7.077], [5.379, 3.89, 11.399], [9.728, 3.36, 6.258], [9.882, 9.344, 10.342], [6.137, 0.414, 14.841], [7.892, 8.933, 8.614], [4.442, 9.288, 13.407], [4.562, 0.267, 6.687], [6.863, 2.815, 7.752], [6.556, 6.578, 11.625], [2.515, 2.654, 11.476], [5.244, 3.109, 12.794], [6.562, 7.382, 10.231], [1.737, 2.535, 6.353], [1.404, 1.349, 7.429], [3.181, 6.99, 6.932], [0.706, 6.159, 10.264], [0.522, 5.616, 8.761], [4.098, 9.515, 7.553], [0.012, 9.77, 11.767], [6.593, 8.241, 14.568], [2.936, 9.624, 8.705], [5.341, 8.984, 8.442], [10.031, 4.957, 6.383], [1.338, 0.214, 11.637], [1.696, 6.51, 6.531], [1.182, 1.785, 11.323], [3.708, 8.423, 10.946], [2.751, 7.263, 13.184], [3.284, 7.019, 8.567], [5.412, 4.876, 8.438], [5.984, 9.555, 13.891], [0.509, 1.881, 9.881], [6.566, 4.985, 11.335], [1.871, 3.975, 7.122], [1.52, 5.101, 11.166], [6.883, 3.196, 6.157], [5.296, 4.042, 16.827], [2.625, 4.228, 11.917], [3.531, 8.483, 6.43], [6.33, 3.027, 16.113], [0.426, 2.668, 5.397], [3.996, 7.994, 12.492], [5.512, 3.273, 8.552], [0.095, 1.511, 8.385], [9.802, 6.175, 11.081], [10.239, 6.256, 13.803], [9.329, 0.064, 12.549], [2.447, 4.311, 13.545], [6.562, 4.777, 6.028], [6.747, 9.984, 12.514], [7.709, 1.995, 12.597], [8.736, 10.009, 9.414], [9.449, 0.382, 8.287], [4.343, 6.039, 6.352], [8.344, 2.953, 5.55], [7.867, 0.509, 11.988], [5.522, 2.893, 10.118], [5.265, 6.993, 12.47], [0.892, 5.282, 7.223], [4.426, 1.811, 6.31], [4.299, 2.592, 7.733], [5.72, 2.302, 5.462], [7.325, 1.908, 24.169], [0.215, 3.264, 20.457], [2.072, 0.765, 24.588], [0.252, 8.378, 20.479], [3.825, 1.915, 24.168], [5.671, 4.464, 20.86], [5.311, 0.416, 19.365], [2.069, 6.019, 24.596], [0.322, 3.168, 22.59], [9.072, 8.458, 24.537], [3.822, 5.779, 19.51], [10.318, 9.406, 18.782], [3.934, 3.322, 20.223], [5.577, 0.765, 24.591], [9.116, 4.446, 20.943], [2.575, 3.548, 18.6], [2.366, 10.359, 17.264], [7.361, 3.106, 20.403], [7.363, 10.044, 19.242], [0.32, 5.694, 22.781], [3.82, 7.169, 24.166], [7.334, 1.031, 16.648], [9.073, 9.826, 23.059], [2.068, 1.63, 18.05], [7.216, 8.401, 20.438], [9.051, 1.902, 20.793], [9.163, 5.915, 19.117], [5.689, 1.994, 20.578], [9.07, 6.017, 24.599], [0.322, 1.911, 24.169], [5.574, 9.83, 23.063], [5.509, 9.558, 21.006], [5.572, 6.021, 24.595], [3.476, 1.426, 19.529], [7.006, 7.208, 18.656], [1.953, 2.318, 16.177], [7.325, 0.443, 22.771], [5.572, 3.207, 24.543], [9.073, 3.203, 24.551], [2.072, 9.832, 23.06], [2.069, 8.46, 24.532], [0.321, 8.42, 22.579], [7.323, 7.166, 24.168], [0.321, 0.447, 22.773], [9.072, 4.576, 23.076], [7.332, 3.166, 22.59], [5.568, 8.461, 24.538], [9.291, 0.537, 17.344], [3.823, 8.421, 22.58], [0.475, 1.58, 19.272], [1.079, 7.622, 14.177], [7.805, 1.973, 18.667], [1.636, 5.358, 16.597], [3.776, 8.046, 20.412], [0.599, 6.532, 19.824], [7.327, 8.415, 22.581], [3.821, 5.693, 22.783], [0.157, 3.623, 14.879], [3.826, 0.447, 22.775], [5.572, 4.581, 23.073], [2.074, 3.206, 24.543], [5.624, 7.058, 20.639], [9.401, 7.162, 17.485], [7.494, 4.713, 19.086], [0.32, 7.168, 24.165], [0.032, 4.402, 18.766], [1.895, 5.486, 18.592], [9.071, 0.76, 24.589], [2.08, 9.138, 20.912], [7.324, 5.693, 22.782], [2.069, 4.579, 23.072], [3.824, 3.168, 22.586], [7.872, 6.877, 12.528], [2.078, 3.984, 15.397], [4.008, 4.757, 11.308], [4.867, 8.379, 16.624], [9.09, 0.592, 19.349], [8.71, 4.457, 13.012], [7.712, 9.327, 16.608], [3.964, 4.069, 15.93], [5.141, 3.754, 18.456], [2.233, 7.882, 15.838], [9.429, 2.903, 13.732], [2.476, 7.549, 18.588], [9.16, 9.75, 20.945], [0.143, 2.41, 12.407], [6.342, 2.303, 14.104], [8.883, 7.259, 20.563], [5.588, 0.817, 17.508], [5.799, 5.715, 19.165], [8.34, 2.039, 15.064], [2.044, 4.132, 20.938], [6.565, 7.586, 16.365], [0.439, 8.556, 12.649], [10.398, 8.955, 15.387], [3.149, 8.671, 17.179], [9.531, 8.998, 16.95], [4.235, 9.237, 18.963]]}, "run_times": ["melt and quench of 2 cells with the learned potential PET-MAD, 64 runs (170 atoms): 2,147 to 6,907 s each on 4 vCPUs (AMD EPYC, Intel Xeon).", "r²SCAN relaxation, 126 runs (170 atoms): 148 to 974 s each on 16 vCPUs (AMD EPYC, Intel Xeon).", "HSE06 single point, 4 runs (170 atoms): 543 to 800 s each on 16 vCPUs (AMD EPYC, Intel Xeon)."]}